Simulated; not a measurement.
{"formula": "Y2TiO5", "space_group": "Pnma", "property": "lattice thermal conductivity", "of": {"temperature_K": 600}, "method": {"name": "the phonons' Boltzmann equation with three-phonon, four-phonon and isotope scattering, and wave-like tunnelling between branches, on forces from r²SCAN", "program": "The DFT code, phono3py 4.13 and FourPhonon 1.3, with our own scripts for the force constants", "known_error": "In our test of r²SCAN near 300 K on 7 crystals with such strongly damped phonons, it was typically a factor of 1.4 from the measured value, and mostly too low."}, "notes": ["The crystal is taken as perfectly ordered, and any mixing of its elements on one kind of site, as in a solid solution, would usually lower the conductivity, and greatly if their masses differ widely.", "The conductivity is a mean over directions, for the perfect lattice as it is at 0 K, whether or not that survives to this temperature.", "The force constants were fitted to the forces in 46 randomly displaced supercells, with Born charges found by perturbation theory with r²SCAN.", "The strongest bonds set the cubic forces' share, which says little of a loosely held atom.", "The carriers' medians are weighted by the heat that each mode carries, and that of the free path needn't be the product of the other two. These medians follow whichever modes still carry the heat, so more scattering can raise them.", "Branches are counted from the lowest at each wavevector.", "The phonons' mesh has 165 wavevectors, and a listed mode's share of the heat is that of all its equivalent wavevectors together. The modes nearest Γ also stand for the longer waves that the mesh misses, so their shares, and those of the lowest frequencies, depend on the mesh.", "Tunnelling between branches is in the conductivity, and is left out of the shares of the heat and of the medians. Tunnelling isn't calculated again for any figure in grains, with one isotope or without four-phonon scattering.", "The grains' walls are taken to scatter every phonon.", "Wavevectors q are in the reciprocal axes of the conventional cell.", "The remaining notes are on the crystal's structure and ground state.", "In a wide-gap oxide of Ti, V, Nb, Ta, Mo or W, the gap in r²SCAN is typically 0 to 15% below the measured edge of absorption, by our tests."], "caution": "Some of these results are doubtful; see the notes after them.", "values": {"conductivity_W_per_m_K": 4.2, "conductivity_by_axis_W_per_m_K": {"a": 3.4, "b": 5.5, "c": 3.6}, "isotopically_pure_conductivity_W_per_m_K": 4.2, "conductivity_in_100_nm_grains_W_per_m_K": 3.1, "lattice_thermal_diffusivity_mm2_per_s": 1.4, "isochoric_heat_capacity_MJ_per_m3_K": 2.87, "heat_carriers": {"median_free_path_nm": 25, "median_speed_km_per_s": 3.6, "median_lifetime_ps": 6.3, "percent_of_heat_capacity_that_carries_half_the_heat": 0.48}, "frequency_below_which_heat_is_carried_cm-1": {"50%": 65, "90%": 206}, "percent_of_heat_by_frequency_cm-1": {"0 to 50": 36, "50 to 100": 36, "100 to 150": 13, "150 to 200": 5, "200 to 250": 2, "250 to 300": 1, "300 to 350": 1, "350 to 400": 1, "over 400": 5}, "percent_of_heat_by_branch": {"1": 19, "2": 33, "3": 15, "4": 5, "5": 4, "6": 1, "7 to 96": 22}, "modes_that_carry_the_most_heat": [{"branch": 2, "at": "q = (0, 1/11, 0)", "equivalent_wavevectors": 2, "frequency_cm-1": 39, "speed_km_per_s": 4.6, "lifetime_ps": 48, "percent_of_heat": 6.5}, {"branch": 2, "at": "q = (0, 0, 1/3)", "equivalent_wavevectors": 2, "frequency_cm-1": 45, "speed_km_per_s": 4.3, "lifetime_ps": 39, "percent_of_heat": 6.0}, {"branch": 3, "at": "q = (1/5, 0, 0)", "equivalent_wavevectors": 2, "frequency_cm-1": 43, "speed_km_per_s": 6.5, "lifetime_ps": 28, "percent_of_heat": 5.3}, {"branch": 2, "at": "q = (1/5, 1/11, 0)", "equivalent_wavevectors": 4, "frequency_cm-1": 45, "speed_km_per_s": 4.2, "lifetime_ps": 19, "percent_of_heat": 3.6}, {"branch": 2, "at": "q = (1/5, 0, 1/3)", "equivalent_wavevectors": 4, "frequency_cm-1": 51, "speed_km_per_s": 4.0, "lifetime_ps": 17, "percent_of_heat": 3.6}, {"branch": 1, "at": "q = (1/5, 1/11, 0)", "equivalent_wavevectors": 4, "frequency_cm-1": 40, "speed_km_per_s": 3.7, "lifetime_ps": 19, "percent_of_heat": 2.7}, {"branch": 3, "at": "q = (0, 1/11, 0)", "equivalent_wavevectors": 2, "frequency_cm-1": 60, "speed_km_per_s": 6.9, "lifetime_ps": 8.5, "percent_of_heat": 2.6}, {"branch": 1, "at": "q = (1/5, 0, 1/3)", "equivalent_wavevectors": 4, "frequency_cm-1": 44, "speed_km_per_s": 3.5, "lifetime_ps": 16, "percent_of_heat": 2.5}], "heat_capacity_weighted_anharmonic_linewidth_percent_of_frequency": 4.4, "cubic_forces_at_classical_thermal_displacements_percent_of_harmonic": 20, "four_phonon_percent_of_heat_carrying_phonons_scattering": 6, "tunnelling_percent_of_conductivity": 20}, "structure": {"cell": {"a": 10.34, "b": 3.687, "c": 11.242}, "sites": [["Y", "4c", 0.1158, 0.25, 0.2232], ["Y", "4c", 0.1363, 0.25, 0.5563], ["Ti", "4c", 0.1735, 0.25, 0.8809], ["O", "4c", 0.0063, 0.25, 0.846], ["O", "4c", 0.2248, 0.25, 0.0429], ["O", "4c", 0.256, 0.25, 0.7299], ["O", "4c", 0.2653, 0.25, 0.3836], ["O", "4c", 0.4944, 0.25, 0.1052]], "relaxed_in": "r²SCAN", "starting_structure": "a calculated one from the Materials Project"}, "ground_state": {"method": "r²SCAN", "program": "dft", "energy_above_hull_meV_per_atom": 0, "magnetic_order": "none"}, "notes_on_the_results": {"notes": ["The conductivity would be 5% higher without four-phonon scattering, and unchanged in the relaxation-time approximation.", "Our own correction for the longest sound waves, which phono3py's mesh samples poorly, gives 15% of the conductivity.", "At 600 K its phonons are strongly damped. Heat then also shifts their frequencies, which is left out, and can change the value by a third or more.", "A separate calculation of its harmonic spectrum, by frozen waves, found no imaginary mode at its own wavevectors."]}, "run_times": {"this_property": ["Drawing of randomly displaced supercells: 2 s on 4 vCPUs (AMD EPYC).", "r²SCAN single point, 50 runs: from 8 s (160 atoms, 1 k-point) to 52 s (160 atoms, 2×2×2 k-mesh) on 16 vCPUs, summing to 18 min.", "r²SCAN DFPT permittivity and Born charges with their ground state (32 atoms, 24 k-points, further k-points of its own for the field's response): 17 s on 16 vCPUs (AMD EPYC).", "phono3py and FourPhonon, phonon Boltzmann transport with three-phonon scattering and randomly sampled four-phonon processes, after a fit of force constants to given forces (32 atoms, 165 three-phonon q-points): 6.7 min on 16 vCPUs (AMD EPYC).", "Together these used 6.7 vCPU-hours."]}}